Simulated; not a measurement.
{"material": "amorphous SiO₂/largely crystalline HfO₂ with an oxide layer of 75% P and 25% Li", "family": "dipole layers between amorphous silica and largely crystalline hafnia", "design": {"dopant": "Li", "codopant": "P", "share": 75}, "added_cations_1e14_per_cm2": {"Li": 1.81, "P": 5.44}, "method": "Learned potentials made this structure. NEP89 quenched the two films, and PET-MAD relaxed them, and then, with every mass set to 25 u, melted the middle of the stack at 5000 K, held it at 3200 K for 4.5 ps, cooled it to 1400 K in 9 ps and then to 100 K, and relaxed it. r²SCAN at 500 eV (PAW, Γ point, dipole correction) then relaxed it for up to 12 steps, towards 0.12 eV/Å. Atoms tagged 0 stayed where the potentials put them, and those tagged 2 moved as one body. The undoped stacks' and crystalline oxides' values were calculated beforehand in the DFT code, with the same PAW files. A threshold shift is the vacuum step of a blank, which is the same stack with a layer of HfO₂, less this stack's. In trials with P alone, no chain of bonds joined the silica to the hafnia in 3 of 16 cells. The shift of such a cell is that of two separate faces with the oxide between them, and not of a bonded gate stack.", "check_against_measurements": "This method missed its check: for six elements, differences between mean shifts were 0.32 V off, where 0.25 was allowed and predicting no change gives 0.44. That supports a large change's direction, and not its size. The other quantities are unchecked. No measured shift was compared for Li. No measured shift was compared for P.", "limits": "There is no silicon channel, gate metal or fixed charge, and the layer was put at the interface by hand. The potentials have no explicit long-range electrostatics. PET-MAD's energies favour large dipoles more than r²SCAN's do, so it probably exaggerates differences between layers. The slab's free faces can set its gap. The melt's height is fixed by an assumed volume for each oxide, which the added thickness mostly repeats.", "note": "This is one small glass. Its step scatters from glass to glass by 0.6 to 1.2 V, depending on the layer, so only the mean of many is a prediction. A state's shares are as the DFT code divides it among the atoms, and another division would give other shares.", "zero_of_the_shifts": "The blank only adds HfO₂ to HfO₂, which should shift nothing, yet its vacuum step lies 0.26 ± 0.05 V from that of the stack with no layer, for an unknown cause. So the zero of these shifts is unsure by about that much, and those from the blank were mostly more negative than the measured ones.", "threshold_shift_of_all_cells_V": {"mean": -0.681, "standard_error": 0.123, "cells": 127, "mean_from_the_stack_with_no_layer": -0.417}, "r2SCAN": {"vacuum_step_hafnia_less_silica_eV": 1.171, "slab_gap_eV": 1.317, "highest_filled_state_shares": {"O": 0.96, "Si": 0.0, "Hf": 0.04, "P": 0.0, "Li": 0.0}, "lowest_empty_state_shares": {"O": 0.46, "Si": 0.54, "Hf": 0.0, "P": 0.0, "Li": 0.0}, "threshold_shift_V": -3.029, "largest_force_left_eV_per_angstrom": 0.196, "dopants": {"Li": {"effective_coordination_number": 2.33, "oxygen_bond_angstrom": 1.97, "share_of_its_oxygens_on_Si": 0.0, "share_of_its_oxygens_on_Hf": 0.6}, "P": {"effective_coordination_number": 3.86, "oxygen_bond_angstrom": 1.535, "share_of_its_oxygens_on_Si": 0.18, "share_of_its_oxygens_on_Hf": 0.55}}, "Si_O_Si_bridges": 44, "oxygens_on_one_Si": 7, "O_O_bonds": 0}, "structure_from_the_learned_potentials": {"cell_angstrom": [10.5, 10.5, 30.0], "elements": "O O Si O Si O O O O O Si Si O O O O O O O Si O O Si O O O O O Si O O O O Si O Si O Si O O Si O O O Si O O O Si O Si Si Si Si Si O O O O O O O O O Si Si Si Si O Si O Si Hf O O O Hf Hf O O O O O O Hf Hf O O O O O O O O O O O O O O O Hf Hf O O Hf Hf O O Hf Hf O O O Hf O O Hf Hf Hf O Hf O O O O O Hf O O Hf Hf O Hf O O O O Hf Hf O O Hf Hf O P O P O P Li P O O P Li O O P O O O O O O O O O", "tags": "000100110111100000111011001101010000010101100100101111111100111110000000112212212121222121111221222222112111122221221122112121122211211112121112111111111111111111111111", "positions_angstrom": [[3.497, 2.172, 6.389], [4.709, 10.22, 8.716], [0.591, 2.062, 8.751], [7.456, 2.589, 9.462], [2.102, 1.363, 6.399], [1.678, 7.81, 5.291], [0.858, 1.947, 10.292], [1.335, 1.411, 12.618], [9.574, 1.588, 8.407], [6.772, 1.691, 12.3], [6.75, 3.991, 9.893], [0.113, 5.529, 11.95], [4.6, 2.735, 13.304], [1.025, 2.388, 5.734], [9.637, 4.157, 6.482], [4.038, 8.484, 5.943], [7.383, 0.137, 8.358], [5.687, 0.768, 6.549], [4.958, 8.587, 10.709], [1.72, 5.332, 14.5], [0.099, 6.092, 10.388], [10.448, 8.305, 9.024], [4.559, 1.02, 9.598], [7.615, 4.906, 10.86], [1.365, 6.654, 7.672], [8.922, 6.267, 8.102], [8.319, 7.377, 10.396], [2.383, 7.94, 9.927], [2.509, 8.99, 6.049], [8.374, 0.402, 10.625], [2.26, 10.498, 5.524], [5.496, 3.539, 10.859], [4.19, 7.248, 8.32], [8.236, 1.189, 9.226], [9.948, 6.637, 5.756], [6.011, 10.142, 7.69], [7.526, 5.428, 6.062], [3.946, 7.528, 9.917], [5.747, 3.474, 6.464], [2.832, 1.831, 15.108], [4.978, 2.168, 7.003], [9.155, 5.988, 12.504], [0.567, 3.987, 11.815], [4.911, 2.234, 8.646], [9.001, 5.64, 6.61], [6.584, 6.963, 12.307], [5.216, 6.1, 6.424], [1.629, 1.094, 7.947], [0.401, 2.405, 11.789], [0.963, 3.523, 8.111], [5.112, 7.521, 11.992], [9.567, 6.979, 9.443], [5.365, 2.381, 11.994], [3.818, 3.037, 14.726], [7.885, 6.334, 11.584], [4.229, 6.407, 11.1], [2.969, 4.351, 14.276], [0.692, 4.579, 15.532], [6.573, 4.87, 8.516], [2.074, 9.091, 7.602], [8.538, 10.42, 13.187], [4.463, 1.184, 11.135], [9.324, 2.228, 12.093], [7.884, 0.366, 15.62], [8.238, 1.059, 12.108], [6.244, 4.941, 6.91], [4.938, 7.596, 6.952], [1.471, 7.997, 8.597], [6.199, 8.6, 7.224], [1.042, 6.544, 6.072], [1.518, 5.007, 5.789], [0.704, 3.779, 6.508], [1.336, 0.789, 14.447], [2.373, 10.491, 18.758], [6.374, 6.54, 22.894], [9.874, 4.016, 22.704], [2.846, 3.994, 20.483], [8.123, 5.424, 23.186], [8.119, 9.303, 24.64], [8.154, 0.122, 21.064], [6.373, 4.015, 22.702], [9.695, 4.093, 19.61], [2.873, 6.539, 22.895], [8.083, 5.342, 21.116], [4.622, 5.425, 23.186], [1.122, 0.177, 23.172], [8.126, 6.864, 24.706], [2.918, 3.069, 18.581], [9.872, 1.296, 22.886], [1.33, 2.654, 20.554], [6.549, 9.6, 19.094], [6.505, 4.254, 18.537], [5.887, 6.776, 19.274], [4.62, 9.304, 24.644], [4.623, 6.864, 24.709], [1.25, 5.376, 21.049], [6.37, 9.267, 22.69], [4.621, 4.05, 24.655], [9.873, 6.542, 22.884], [4.621, 1.608, 24.7], [9.873, 9.27, 22.688], [6.374, 8.014, 24.276], [4.89, 3.255, 17.944], [4.488, 0.093, 20.947], [2.873, 9.265, 22.69], [7.565, 8.018, 18.838], [6.512, 4.17, 20.512], [9.712, 6.394, 18.472], [10.231, 10.104, 14.977], [1.122, 5.424, 23.185], [9.873, 8.012, 24.271], [1.124, 4.051, 24.657], [1.122, 1.608, 24.703], [3.581, 5.503, 19.106], [2.873, 8.013, 24.277], [2.872, 1.291, 22.884], [3.802, 7.772, 20.21], [1.414, 1.692, 18.711], [9.873, 2.758, 24.284], [6.372, 2.757, 24.282], [4.835, 3.178, 15.953], [9.632, 2.56, 20.739], [8.121, 4.05, 24.658], [8.723, 7.812, 20.512], [2.871, 4.015, 22.701], [7.557, 2.483, 20.551], [5.11, 10.216, 14.646], [4.621, 0.175, 23.17], [1.118, 6.863, 24.706], [6.372, 1.292, 22.888], [9.824, 9.604, 20.425], [9.905, 6.007, 20.405], [8.122, 1.608, 24.704], [2.746, 9.48, 20.442], [1.104, 10.439, 21.143], [2.252, 6.703, 15.185], [9.389, 9.178, 18.432], [1.121, 9.303, 24.642], [0.327, 7.882, 17.881], [8.122, 0.178, 23.171], [9.966, 7.532, 16.078], [4.755, 3.103, 20.38], [6.231, 0.745, 20.099], [2.872, 2.757, 24.28], [0.901, 8.174, 19.897], [10.418, 3.222, 15.924], [4.186, 5.959, 16.666], [4.5, 6.49, 19.838], [10.475, 2.366, 14.65], [3.245, 7.034, 16.349], [8.457, 4.46, 17.893], [4.068, 9.184, 14.468], [8.26, 8.544, 14.625], [9.099, 3.549, 16.488], [8.486, 7.302, 15.665], [6.133, 0.503, 16.246], [10.051, 1.133, 19.433], [0.784, 2.384, 16.931], [8.716, 10.047, 14.726], [8.125, 6.043, 15.026], [4.42, 8.123, 13.319], [4.05, 8.305, 15.781], [1.132, 5.984, 13.123], [4.77, 5.568, 21.099], [7.579, 7.684, 16.873], [5.68, 1.503, 18.301], [2.33, 7.625, 17.433], [2.642, 9.664, 14.193]]}, "structure_after_r2SCAN": {"cell_angstrom": [10.5, 10.5, 30.0], "elements": "O O Si O Si O O O O O Si Si O O O O O O O Si O O Si O O O O O Si O O O O Si O Si O Si O O Si O O O Si O O O Si O Si Si Si Si Si O O O O O O O O O Si Si Si Si O Si O Si Hf O O O Hf Hf O O O O O O Hf Hf O O O O O O O O O O O O O O O Hf Hf O O Hf Hf O O Hf Hf O O O Hf O O Hf Hf Hf O Hf O O O O O Hf O O Hf Hf O Hf O O O O Hf Hf O O Hf Hf O P O P O P Li P O O P Li O O P O O O O O O O O O", "tags": "000100110111100000111011001101010000010101100100101111111100111110000000112212212121222121111221222222112111122221221122112121122211211112121112111111111111111111111111", "positions_angstrom": [[3.497, 2.172, 6.389], [4.709, 10.22, 8.716], [0.591, 2.062, 8.751], [7.469, 2.603, 9.425], [2.102, 1.363, 6.399], [1.678, 7.81, 5.291], [0.92, 2.004, 10.287], [1.284, 1.429, 12.666], [9.574, 1.588, 8.407], [6.819, 1.762, 12.199], [6.776, 4.002, 9.881], [0.176, 5.577, 11.923], [4.794, 2.983, 13.268], [1.025, 2.388, 5.734], [9.637, 4.157, 6.482], [4.038, 8.484, 5.943], [7.383, 0.137, 8.358], [5.687, 0.768, 6.549], [5.024, 8.594, 10.638], [1.877, 5.61, 14.372], [0.108, 6.091, 10.346], [10.448, 8.305, 9.024], [4.591, 1.023, 9.614], [7.634, 4.922, 10.848], [1.365, 6.654, 7.672], [8.922, 6.267, 8.102], [8.326, 7.381, 10.407], [2.399, 7.958, 9.913], [2.509, 8.99, 6.049], [8.409, 0.417, 10.629], [2.26, 10.498, 5.524], [5.487, 3.58, 10.778], [4.19, 7.248, 8.32], [8.236, 1.189, 9.226], [9.948, 6.637, 5.756], [6.011, 10.142, 7.69], [7.526, 5.428, 6.062], [3.961, 7.542, 9.916], [5.747, 3.474, 6.464], [2.985, 2.149, 14.909], [4.978, 2.168, 7.003], [9.197, 5.963, 12.484], [0.712, 4.058, 11.833], [4.911, 2.234, 8.646], [9.001, 5.64, 6.61], [6.592, 6.983, 12.31], [5.216, 6.1, 6.424], [1.629, 1.094, 7.947], [0.455, 2.478, 11.792], [0.963, 3.523, 8.111], [5.132, 7.579, 11.977], [9.562, 6.985, 9.445], [5.414, 2.459, 11.954], [3.978, 3.364, 14.634], [7.903, 6.338, 11.605], [4.24, 6.444, 11.11], [3.156, 4.677, 14.12], [0.866, 4.842, 15.395], [6.573, 4.87, 8.516], [2.074, 9.091, 7.602], [8.687, 10.698, 13.252], [4.483, 1.237, 11.145], [9.342, 2.394, 11.904], [7.852, 0.88, 15.578], [8.308, 1.187, 12.071], [6.244, 4.941, 6.91], [4.938, 7.596, 6.952], [1.471, 7.997, 8.597], [6.199, 8.6, 7.224], [1.042, 6.544, 6.072], [1.518, 5.007, 5.789], [0.704, 3.779, 6.508], [1.4, 1.1, 14.59], [2.63, 11.381, 18.73], [6.409, 7.351, 22.838], [9.909, 4.828, 22.648], [2.771, 4.771, 20.405], [8.159, 6.235, 23.13], [8.155, 10.114, 24.584], [8.403, 1.011, 20.971], [6.409, 4.826, 22.646], [9.534, 4.624, 19.606], [2.908, 7.35, 22.84], [7.992, 6.134, 21.048], [4.658, 6.236, 23.13], [1.157, 0.988, 23.116], [8.162, 7.676, 24.65], [2.827, 3.944, 18.41], [9.908, 2.107, 22.83], [1.302, 3.388, 20.424], [6.734, 10.39, 18.997], [6.505, 5.016, 18.447], [5.821, 7.6, 19.129], [4.656, 10.115, 24.588], [4.658, 7.675, 24.653], [1.261, 6.128, 21.003], [6.406, 10.078, 22.634], [4.657, 4.862, 24.599], [9.909, 7.353, 22.828], [4.656, 2.42, 24.645], [9.909, 10.081, 22.632], [6.409, 8.825, 24.22], [4.84, 4.112, 17.851], [4.572, 0.927, 20.898], [2.908, 10.076, 22.634], [7.602, 8.706, 18.825], [6.499, 4.921, 20.443], [10.218, 6.889, 18.505], [10.231, 10.512, 15.176], [1.157, 6.236, 23.129], [9.909, 8.823, 24.215], [1.159, 4.862, 24.601], [1.158, 2.419, 24.647], [3.483, 6.401, 19.164], [2.908, 8.824, 24.221], [2.907, 2.102, 22.828], [3.896, 8.632, 20.279], [1.505, 2.411, 18.599], [9.908, 3.569, 24.228], [6.408, 3.568, 24.226], [4.944, 3.559, 15.886], [9.59, 2.964, 20.642], [8.157, 4.861, 24.602], [8.873, 8.461, 20.391], [2.906, 4.826, 22.645], [7.476, 3.196, 20.45], [5.2, 10.406, 14.353], [4.656, 0.986, 23.114], [1.153, 7.674, 24.65], [6.408, 2.103, 22.832], [9.951, 10.262, 20.287], [9.884, 6.463, 20.373], [8.158, 2.419, 24.648], [2.819, 10.327, 20.429], [1.117, 11.275, 21.073], [2.378, 6.984, 15.066], [9.457, 9.708, 18.303], [1.157, 10.114, 24.587], [0.497, 8.473, 17.815], [8.158, 0.989, 23.115], [10.087, 7.906, 16.05], [4.684, 3.964, 20.207], [6.262, 1.52, 19.975], [2.908, 3.568, 24.224], [1.16, 9.159, 19.66], [10.546, 3.514, 15.742], [4.126, 6.14, 16.683], [4.5, 7.323, 19.842], [10.482, 2.732, 14.428], [3.34, 7.319, 16.256], [8.453, 4.805, 17.797], [4.142, 9.389, 14.369], [8.246, 8.971, 14.805], [9.327, 3.88, 16.47], [8.6, 7.668, 15.73], [6.26, 1.49, 16.469], [10.134, 1.756, 19.181], [0.962, 2.534, 16.584], [8.732, 10.462, 14.835], [8.225, 6.45, 15.015], [4.343, 8.288, 13.185], [4.318, 8.421, 15.63], [1.216, 6.182, 12.998], [4.876, 6.398, 21.048], [7.748, 7.923, 17.002], [5.672, 2.313, 18.241], [2.472, 8.102, 17.227], [2.684, 9.875, 14.339]]}, "run_times": ["melt and quench of 2 cells with the learned potential PET-MAD, 64 runs (168 atoms): 2,181 to 4,657 s each on 4 vCPUs (AMD EPYC, Intel Xeon).", "r²SCAN relaxation, 128 runs (168 atoms): 106 to 568 s each on 16 vCPUs (AMD EPYC, Intel Xeon).", "HSE06 single point, 4 runs (168 atoms): 390 to 736 s each on 16 vCPUs (AMD EPYC, Intel Xeon)."]}